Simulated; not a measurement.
{"formula": "Rb5InI6", "space_group": "C2/m", "property": "effective masses", "method": {"name": "r²SCAN+rVV10 without spin–orbit coupling or phonons, as the bare bands' conductivity masses, averaged over each edge's carriers at 300 K", "program": "The DFT code and BoltzTraP2 26.3.1", "known_error": "We have no test on bands as narrow as its holes', whose masses depend strongly on the functional, and whose real carriers often hop as small polarons, while in our tests the electrons' masses of 12 semiconductors were 8% off HSE06's."}, "notes": ["A carrier's mass is the harmonic mean over directions.", "The distance to the next band is the least at one k-point, among the states within 0.1 eV of the edge.", "Spin–orbit coupling on its heavy atoms can change the masses markedly.", "Coordinates of k are in the reciprocal axes of the conventional cell.", "The remaining notes are on the crystal's structure and ground state.", "The gap of a halide in r²SCAN+rVV10 is typically 25 to 35% too narrow, by our tests."], "values": {"electron_mass_mₑ": 1.1, "electron_masses_by_direction_mₑ": {"at 3° from a": 0.81, "along b": 0.86, "at 3° from the normal to the ab plane": 2.4}, "electron_density_of_states_mass_mₑ": 1.3, "effective_density_of_conduction_states_at_300_K_per_cm3": 3.6e+19, "conduction_bottom_at": "zone-boundary point k = (0, 0, 0.5)", "distance_to_the_next_conduction_band_eV": 0.24, "hole_mass_mₑ": 5.4, "hole_masses_by_direction_mₑ": {"at 8° from [101]": 2.9, "at 8° from [10−1]": 6.5, "along b": 18}, "hole_density_of_states_mass_mₑ": 6.1, "effective_density_of_valence_states_at_300_K_per_cm3": 3.8e+20, "valence_top_at": "zone-boundary point k = (0, 0, 0.5)", "distance_to_the_next_valence_band_eV": 0.92}, "structure": {"cell": {"a": 8.863, "b": 15.356, "c": 8.867, "beta": 109.48}, "sites": [["Rb", "2a", 0, 0, 0], ["Rb", "4g", 0, 0.3315, 0], ["Rb", "4h", 0, 0.1661, 0.5], ["In", "2d", 0, 0.5, 0.5], ["I", "4i", 0.2572, 0, 0.746], ["I", "8j", 0.2441, 0.3373, 0.7447]], "relaxed_in": "r²SCAN+rVV10", "starting_structure": "a calculated one from the Alexandria database"}, "ground_state": {"method": "r²SCAN+rVV10", "program": "dft", "energy_above_hull_meV_per_atom": 15, "magnetic_order": "none"}, "run_times": {"this_property": ["r²SCAN+rVV10 single point with band energies, 5 runs (12 atoms, 3×3×3 k-mesh): from 12 s (bands at 33 k-points) to 63 s (bands at 320 k-points) on 16 vCPUs, summing to 3.1 min.", "r²SCAN+rVV10 single point with band energies (12 atoms, 3×3×3 k-mesh, bands at 5 k-points): 17 s on 4 vCPUs (Intel Xeon).", "BoltzTraP2, band interpolation and Boltzmann transport (12 atoms, 4 bands, 488 irreducible k-points): 9 s on 4 vCPUs (AMD EPYC).", "Together these used 52 vCPU-minutes."]}}